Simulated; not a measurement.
{"formula": "CsAuO2", "space_group": "Cmcm", "property": "band gap", "method": {"name": "HSE06, without phonons or spin–orbit coupling, but for the values that name the coupling", "program": "dft", "known_error": "In our one test on a compound with trivalent Cu, Ag or Au, the mixed-valent AgO, HSE06's gap was a few tenths of an eV narrower than the measured one, though it often overstates other metals' gaps between d levels."}, "notes": ["If this gap lies between the filled and the empty d levels of Au, excitations within that shell can absorb light far below it.", "HSE06's band edges were sought on its k-mesh, at points where the ground state's bands lie at or near their edges, and where its own levels pointed to a narrower gap. So a place that symmetry doesn't fix is usually taken from those bands, and is only rough.", "The change that spin–orbit coupling makes to the gap is from HSE06 made self-consistent with it.", "Coordinates of k are in the reciprocal axes of the conventional cell."], "structure": {"cell": {"a": 5.172, "b": 12.608, "c": 6.054}, "sites": [["Cs", "4c", 0, 0.1932, 0.25], ["Au", "4c", 0, 0.4978, 0.25], ["O", "8f", 0, 0.3953, 0.5044]], "relaxed_in": "r²SCAN", "starting_structure": "a calculated one from the Materials Project"}, "values": {"band_gap_eV": 3.32, "gap_type": "indirect", "valence_top_at": "near k = (0.44, 0, 0)", "conduction_bottom_at": "near k = (0, 0.99, 0.43)", "least_direct_gap_eV": 3.65, "least_direct_gap_at": "near k = (0.44, 0, 0)", "band_gap_with_spin_orbit_eV": 3.36, "least_direct_gap_with_spin_orbit_eV": 3.69}, "ground_state": {"method": "r²SCAN", "program": "dft", "energy_above_hull_meV_per_atom": 0, "band_gap_eV": 2.0, "band_gap_with_spin_orbit_eV": 2.02, "magnetic_order": "none"}, "notes_on_the_results": {"notes": ["In hindsight, the test on AgO probably shows no error of HSE06's."]}, "run_times": {"this_property": ["HSE06 single point with band energies, 2 runs (8 atoms): 10 s (36 k-points, bands at 2 k-points) and 25 s (48 k-points, bands at 5 k-points) on 16 vCPUs (Intel Xeon).", "HSE06+SOC single point with band energies (8 atoms, 36 k-points, bands at 2 k-points): 73 s on 16 vCPUs (Intel Xeon).", "Together these used 29 vCPU-minutes."]}}